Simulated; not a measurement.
{"formula": "NaSmP4O12", "space_group": "P2_1/c", "property": "Bader charges", "method": {"name": "r²SCAN, with Bader's analysis of the density", "program": "our DFT code", "known_error": "In our tests on ten compounds of lanthanides with 4f in the core, our DFT code's charge on the lanthanide was 0.03 to 0.08 e higher than VASP's, and no other element's differed by more."}, "notes": ["Sites are numbered by element in the order of the structure's list, and are given only where an element's atoms differ by 0.05 e or more.", "A Bader charge is not an oxidation state: in a salt it's usually smaller, and in an alloy it also counts how the atoms share the space.", "Our own script averages the atoms' charges, and gives any maximum of the density on a bond between two like atoms of a non-metal or metalloid to those atoms.", "The remaining notes are on the crystal's structure and ground state.", "Sm is calculated as trivalent, with its 4f electrons held in the core, so their moment and levels are left out. Its PAW file is pslibrary's, regenerated with an added f projector that was set by agreement with VASP.", "Sm's empty 4f level may really lie below the conduction band, and narrow the gap.", "The gap in r²SCAN is usually too narrow, unless a real 4f level lies inside it."], "structure": {"cell": {"a": 7.195, "b": 13.088, "c": 12.145, "beta": 125.75}, "sites": [["Na", "4e", 0.0635, 0.2221, 0.0641], ["Sm", "4e", 0.4626, 0.2181, 0.9765], ["P", "4e", 0.006, 0.6015, 0.2574], ["P", "4e", 0.1147, 0.6149, 0.7356], ["P", "4e", 0.3418, 0.6285, 0.1954], ["P", "4e", 0.4279, 0.0902, 0.6983], ["O", "4e", 0.0747, 0.5132, 0.7896], ["O", "4e", 0.0936, 0.1468, 0.8985], ["O", "4e", 0.0953, 0.6252, 0.1672], ["O", "4e", 0.1913, 0.6085, 0.4059], ["O", "4e", 0.2019, 0.1659, 0.2943], ["O", "4e", 0.2167, 0.6892, 0.849], ["O", "4e", 0.299, 0.5804, 0.7093], ["O", "4e", 0.3237, 0.7113, 0.1052], ["O", "4e", 0.343, 0.1618, 0.5827], ["O", "4e", 0.3498, 0.522, 0.1337], ["O", "4e", 0.3589, 0.11, 0.7906], ["O", "4e", 0.476, 0.1329, 0.1562]], "relaxed_in": "r²SCAN", "starting_structure": "a measured one from the Crystallography Open Database"}, "values": {"mean_charges_e": {"Na": 0.91, "Sm": 2.4, "P": 3.88, "O": -1.57}, "charges_of_unlike_sites_e": {"O1": -1.61, "O2": -1.55, "O3": -1.61, "O4": -1.55, "O5": -1.56, "O6": -1.55, "O7": -1.61, "O8": -1.55, "O9": -1.56, "O10": -1.6, "O11": -1.55, "O12": -1.55}, "mean_basin_volumes_Å3": {"Na": 9.0, "Sm": 15.0, "P": 2.8, "O": 16.0}}, "ground_state": {"method": "r²SCAN", "program": "our DFT code", "energy_above_hull_meV_per_atom": 0, "magnetic_order_without_4f_moments": "none"}, "notes_on_the_results": {"notes": ["The basins leave out 2% of the cell, where the density is under 0.001 electrons per bohr³."]}, "run_times": {"this_property": ["Our DFT code, r²SCAN single point with Bader charges (72 atoms, 54 k-points): 99 s on 16 vCPUs (AMD EPYC)."]}}